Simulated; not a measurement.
{"formula": "MnSc2O4", "space_group": "Fd-3m", "property": "surface energy and band edges", "of": {"face": "(1 1 0)", "termination": "half a plane of O, with half a plane of Sc at 0.14 Å, half a plane of O at 0.29 Å and MnScO2 at 1.71 Å beneath it as cut"}, "method": {"name": "r²SCAN+U (U = 1.7 eV on Mn) on a slab, with HSE06 for the band edges that are marked so", "program": "dft", "known_error": "Magnets with a gap are untested, and on ten faces of other crystals ionisation energies were on average 0.8 eV too low in r²SCAN and 0.4 eV off in HSE06, and up to 1.7 and 1.1 too low. No slab in those tests had a U."}, "notes": ["The slab was started in the crystal's magnetic order, and no other was tried at the face.", "The band edges are the crystal's own, and leave out the face's states in the gap.", "The moments are sizes, for each element's outermost atoms, however deep those lie. Each is within a sphere whose radius is about 0.4 of its atom's shortest bond, so a change in that bond at the face changes the value by that alone.", "The cut isn't flat, but goes round some atoms.", "The cut breaks 14.5 Sc–O (2.11 Å) and 3.6 Mn–O (2.09 Å) bonds per nm², for the two new faces together.", "With a U, the d or f electrons at a face may have several states, and no other was sought.", "The slab is bare and stoichiometric. A learned potential (PET-OMat) chose its cut and starting positions, from which r²SCAN+U relaxed it, with its middle held. A reconstruction may have been missed.", "The remaining notes are on the crystal's structure and ground state.", "In our tests on oxides of divalent Mn or Ni, the gap in r²SCAN with a U was mostly too narrow, by up to 1.8 eV.", "r²SCAN+U can choose the wrong magnetic order, or give one to a crystal that really has none."], "values": {"surface_energy_J_per_m2": 1.75, "ionisation_energy_eV": 5.75, "electron_affinity_eV": 2.25, "ionisation_energy_hse06_eV": 6.33, "electron_affinity_hse06_eV": 1.72, "gap_at_face_eV": 2.29, "filled_surface_states_above_valence_top_eV": 1.04, "empty_surface_states_below_conduction_bottom_eV": 0.17, "tensile_surface_stress_averaged_over_directions_N_per_m": -1.0, "outer_atoms_move_out_from_slab_middle_A": {"O": -0.08}, "moment_within_spheres_of_topmost_atoms_μB": {"Mn": 3.96}, "their_moment_within_spheres_in_the_crystal_μB": {"Mn": 4.12}}, "structure": {"origin_choice": 2, "cell": {"a": 8.842}, "sites": [["Mn", "8a", 0.125, 0.125, 0.125], ["Sc", "16d", 0.5, 0.5, 0.5], ["O", "32e", 0.2614, 0.2614, 0.2614]], "relaxed_in": "r²SCAN+U (U = 1.7 eV on Mn)", "starting_structure": "a calculated one from the Open Quantum Materials Database", "slab": {"atoms": 84, "thickness_A": 18.8, "surface_cell": {"a": 6.25, "b": 8.84, "gamma": 90.0}}}, "ground_state": {"method": "r²SCAN+U", "program": "dft", "energy_above_hull_meV_per_atom": 0, "magnetic_order": "antiferromagnetic"}, "run_times": {"this_property": ["The learned potential PET-OMat, first guess at the structure, which DFT may not use (14 atoms): 10 s on 4 vCPUs (Intel Xeon).", "The learned potential PET-OMat, screening and relaxations of candidate slabs, 4 runs: from 41 s (at most 96 atoms, 1 face) to 4.9 min (at most 96 atoms, 7 faces) on 16 vCPUs (AMD EPYC), summing to 10 min.", "r²SCAN+U relaxation in a fixed cell, 6 runs (spin-polarised, cell with vacuum): from 45 s (84 atoms, 6 k-points, 5 steps) to 4.1 min (84 atoms, 6 k-points, 6 steps) on 16 vCPUs, summing to 11 min.", "r²SCAN+U single point, 9 runs (spin-polarised, cell with vacuum): from 34 s (56 atoms, 4 k-points) to 3.7 min (140 atoms, 9 k-points) on 16 vCPUs, summing to 15 min.", "r²SCAN+U single point, 3 runs (spin-polarised): from 39 s (14 atoms, 96 k-points) to 60 s (28 atoms, 40 k-points) on 4 vCPUs (Intel Xeon), summing to 2.6 min.", "r²SCAN+U single point with band energies, 3 runs (spin-polarised, cell with vacuum): from 5.0 min (84 atoms, 12 k-points, bands at 16 k-points) to 6.9 min (140 atoms, 9 k-points, bands at 16 k-points) on 16 vCPUs (Intel Xeon), summing to 17 min.", "r²SCAN+U single point with band energies, 2 runs (14 atoms, bands at 1 k-point, spin-polarised): 13 s (3×3×3 k-mesh) and 18 s (4×4×4 k-mesh) on 4 vCPUs (Intel Xeon).", "HSE06 single point with band energies (14 atoms, 3×3×3 k-mesh, bands at 1 k-point, spin-polarised): 23 s on 16 vCPUs (Intel Xeon).", "HSE06 single point, 3 runs (4 k-points, spin-polarised, cell with vacuum): from 4.0 min (56 atoms) to 8.4 min (84 atoms) on 16 vCPUs (Intel Xeon), summing to 17 min.", "Together these used 19 vCPU-hours.", "These runs were for 3 cuts of its faces together."]}}